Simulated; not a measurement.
{"property": "formation energy and charge levels of a defect in a 2D semiconductor or insulator", "host": "monolayer GaSe (GaSe type)", "formula": "GaSe", "defect": "F on a site of Se", "symbol": "F_Se", "series": ["Atoms on a site of Se, in monolayer GaSe, with what is put in changing", "Monolayers with F on the site of an anion, with the host changing"], "method": "Plane-wave PAW DFT in our DFT code, on a free-standing monolayer that repeats only in its plane, with no symmetry and no vibrations. r²SCAN+rVV10 made 74 rough relaxations in a cell of 48 sites at one k-point, from different sites, remade bonds, random moves and net spins, and from the lowest neutral shapes among 120 relaxations in the learned potential PET-MAD and in another. r²SCAN+rVV10 relaxed the lowest few at each charge in the main cell of 144 sites at Γ, and HSE06, which has no dispersion here, relaxed the lowest few of those, and each charge's shape at the next. r²SCAN+rVV10 also tried HSE06's lowest. rev-vdW-DF2 relaxed only r²SCAN+rVV10's lowest, or failing that HSE06's. Each of these three functionals has its own lattice, which is held. Forces were brought under 0.025 eV/Å. The charges from −2 to +2 were tried. The screened hybrid is a single point on HSE06's structure. It is r²SCAN with a share of exact exchange that follows the sheet's calculated screening, from 13% at short range to 100% at long range. Spin–orbit coupling is only in the values that name it, which are single points with any moment along the normal. Each listed charge's lowest state in the main cell was tested by our DFT code's search for lower electronic states. A charged cell is corrected to a lone defect by our own form of the dielectric-slab correction (after Komsa and others, Phys. Rev. X 4, 031044), with r²SCAN+rVV10's static polarisabilities and the far atoms' potentials.", "lab_check_and_known_error": "This kind missed its lab check for levels, sites and ionisation energies, and passed it for the type of doping. The levels were measured by tunnelling in Mo and W dichalcogenides on substrates, while these sheets are free, and are themselves uncertain by 0.1 to 0.35 eV. With spin–orbit shifts added, HSE06's one-electron levels missed 21 measured depths by 0.30 eV on average (14% of the gap, against a mark of 10%), mostly by being shallower, and ordered 87% of clearly different pairs rightly. Its charge transition levels missed 12 by 0.29 eV (15%), the screened hybrid's by 0.27 (14%), and both ordered only 55% rightly. HSE06 had the measured type of doping in 24 of 26 cases, and the site, shape or spin in 10 of 14, some of them measured on thicker crystals, and two hosts' ionisation energies missed by 3% on average. Before doubtful measurements were set aside those were 25 of 29, 10 of 15 and, for three hosts, 6%. No formation energy was checked against a measurement. In r²SCAN+rVV10, and mostly in Mo and W dichalcogenides, a cell about twice as large moved formation energies and levels by 0.02 eV on average (under 1% of the mean energy or gap), though a shallow carrier's can move by 0.2. In that functional VASP repeated 49 formation energies to 0.02 eV on average (0.7% of their mean size), and 99 levels to under 0.01 eV (0.3% of the gap). In 59 cases from across this kind, a search with three times the starts found an HSE06 state that was over 0.1 eV lower (4% of a typical gap) at 10 of 195 charges, by up to 0.85 eV, though at none in a Mo or W dichalcogenide.", "definitions": "A defect counts as named while its guests stay near their sites and no other atom leaves its own by most of a bond. Other defects of the same atoms, such as swaps, weren't searched in full. Charge transition levels are thermodynamic, between the lowest shapes and spins found at each charge, and include the weakly screened energy of charging a sheet in vacuum. Of the band gaps, only the screened hybrid's and G₀W₀'s have that energy too, so a level just beyond another method's edge (a negative depth) can be inside a free sheet's gap. The screened hybrid's depths can be a few tenths of an eV too large, as its gap is mostly wider than G₀W₀'s and lacks spin–orbit coupling. A substrate or a dielectric would narrow the gap, and make donors and acceptors shallower. A carrier spreads over the cell if its mean weight on the outer half of the atoms is over 60% of that on all. A charge that is only such a carrier isn't counted, and a method that doesn't hold a charge has no value for its levels. A defect that is positive at mid-gap acts as a donor, and one that is negative as an acceptor, while a neutral one may still be a deep trap. There two charges are given where a level lies within 0.1 eV, and a neutral defect's spread carrier counts as given up. The screening length is 2π times the in-plane polarisability. One-electron levels are Kohn–Sham eigenvalues above that method's valence band, aligned by the far atoms with no charge correction. They're among the ten bands on either side of the last filled one, less those that spread over the cell. Without spin or spin–orbit coupling each holds two electrons. HSE06's solid reservoirs have r²SCAN+rVV10's cells, which are scaled to its own minimum unless they hold layers, chains or molecules. In a limit that is rich in one of the host's elements, the monolayer sets the other's, and no further compound is considered. A method in which the monolayer is unstable against its elements has no such limits. Heights count from the bent sheet, and nearest atoms are in Å from the defect's middle, with z along the normal. Moments are Hirshfeld's. A small v is a vacancy.", "notes": ["At the charge +2, r²SCAN+rVV10 didn't hold a further hole at the defect.", "In r²SCAN+rVV10 the level to the charge -2 lies well inside the conduction band, and isn't listed."], "host_values": {"lattice_constants_Å": {"HSE06": [3.776], "r²SCAN+rVV10": [3.751], "rev-vdW-DF2": [3.793]}, "bonds_in_HSE06_Å": {"Ga–Ga": [2.46], "Ga–Se": [2.47]}, "band_gap_eV": {"HSE06": 2.85, "screened hybrid": 3.74, "r²SCAN+rVV10": 2.59, "rev-vdW-DF2": 1.86, "r²SCAN+rVV10 with spin–orbit coupling": 2.57, "G₀W₀ from r²SCAN, on HSE06's structure": 3.68}, "valence_band_from_the_vacuum_eV": {"HSE06": -6.31, "screened hybrid": -6.79, "r²SCAN+rVV10": -6.08, "rev-vdW-DF2": -6.02, "r²SCAN+rVV10 with spin–orbit coupling": -6.06}, "static_screening_length_in_r²SCAN+rVV10_Å": 37.5, "carriers_trapped_by_the_perfect_sheet": {"about": "In the same cells and methods, the sheet with no defect was searched for a pair of holes or of electrons that traps itself, from joined atoms and broken bonds, and in HSE06 for a single carrier, from a few distortions. A positive depth means that they are lower trapped than in the band, and a negative one that the state is metastable. No barrier to trapping was calculated, and none of this was checked against a measurement.", "states": [{"carriers": "two electrons", "structure_in_HSE06": "One Ga lies 0.44 Å inwards and 0.91 Å sideways from a site of Ga, with 2 Ga at 2.42 and 2.65 Å and 2 Se at 2.49 Å. From it, that site's other neighbours are 1 Se at 3.48 Å. One Ga lies 0.45 Å inwards and 0.92 Å sideways from a site of Ga, with 2 Ga at 2.42 and 2.65 Å and 2 Se at 2.48 and 2.50 Å. From it, that site's other neighbours are 1 Se at 3.50 Å. Those two sites are 4.51 Å apart.", "transition": "(0/-2)", "below_the_conduction_band_eV": {"HSE06": -0.55, "screened hybrid": -0.11, "r²SCAN+rVV10": -0.57}}, {"carriers": "a hole", "structure_in_HSE06": "No bond is made or broken. The largest moment is 0.08 μB, on Se.", "transition": "(+1/0)", "above_the_valence_band_eV": {"HSE06": -0.27, "screened hybrid": 0.17}}, {"carriers": "two holes", "structure_in_HSE06": "Of the host's atoms, these have drawn apart: Ga–Ga from 2.46 to 4.26 Å.", "transition": "(+2/0)", "above_the_valence_band_eV": {"HSE06": -0.57, "screened hybrid": -0.21, "r²SCAN+rVV10": -0.91}}]}, "formation_energy_eV_per_formula_unit": {"HSE06": -1.42, "r²SCAN+rVV10": -1.26, "rev-vdW-DF2": -1.06}}, "formation_energy_when_neutral_eV": {"from F₂ gas and solid Se (P3_121)": {"HSE06": -0.64, "r²SCAN+rVV10": -0.89, "rev-vdW-DF2": -1.04}, "on the two limits": "They are lower bounds, since a guest's own compounds with the host's elements may form first, which can raise them by several eV.", "Ga-rich, with F from F₂ gas": {"HSE06": -2.06, "r²SCAN+rVV10": -2.15, "rev-vdW-DF2": -2.1}, "Se-rich, with F from F₂ gas": {"HSE06": -0.64, "r²SCAN+rVV10": -0.89, "rev-vdW-DF2": -1.04}}, "charge_with_the_Fermi_level_at_mid_gap": {"HSE06": "+1", "screened hybrid": "+1 or 0", "r²SCAN+rVV10": "+1 or 0", "rev-vdW-DF2": "+1"}, "charges_stable_within_the_gap": {"HSE06": [1, 0, -1], "screened hybrid": [1, 0, -1]}, "charge_transition_levels": [{"transition": "(+1/0)", "from_the_vacuum_eV": {"HSE06": -4.78, "screened hybrid": -4.91, "r²SCAN+rVV10": -4.86, "rev-vdW-DF2": -4.96, "r²SCAN+rVV10 with spin–orbit coupling": -4.86}, "above_the_valence_band_eV": {"HSE06": 1.53, "screened hybrid": 1.88, "r²SCAN+rVV10": 1.22, "rev-vdW-DF2": 1.06, "r²SCAN+rVV10 with spin–orbit coupling": 1.2}, "below_the_conduction_band_eV": {"HSE06": 1.31, "screened hybrid": 1.86, "r²SCAN+rVV10": 1.37, "rev-vdW-DF2": 0.8, "r²SCAN+rVV10 with spin–orbit coupling": 1.37}}, {"transition": "(0/-1)", "from_the_vacuum_eV": {"HSE06": -4.41, "screened hybrid": -4.44, "r²SCAN+rVV10": -4.43, "rev-vdW-DF2": -4.6, "r²SCAN+rVV10 with spin–orbit coupling": -4.43}, "above_the_valence_band_eV": {"HSE06": 1.91, "screened hybrid": 2.36, "r²SCAN+rVV10": 1.65, "rev-vdW-DF2": 1.42, "r²SCAN+rVV10 with spin–orbit coupling": 1.63}, "below_the_conduction_band_eV": {"HSE06": 0.94, "screened hybrid": 1.38, "r²SCAN+rVV10": 0.94, "rev-vdW-DF2": 0.44, "r²SCAN+rVV10 with spin–orbit coupling": 0.94}}], "agreement_of_the_methods": "HSE06, r²SCAN+rVV10 and rev-vdW-DF2 agree on the sign of the formation energy from the elements, and span 0.40 eV, or 38% of the largest. HSE06, screened hybrid, r²SCAN+rVV10 and rev-vdW-DF2 agree on its charge at mid-gap, though a level lies close to there. From the vacuum, the 4 functionals' (+1/0) levels span 0.18 eV, or 6% of HSE06's gap. From the vacuum, the 4 functionals' (0/-1) levels span 0.19 eV, or 7% of HSE06's gap.", "states": [{"charge": 1, "method": "HSE06", "net_spin_μB": 0, "structure": "One F lies 0.69 Å inwards and 0.46 Å sideways from a site of Se, with 2 Ga at 2.03 Å. From it, that site's other neighbours are 1 Ga at 3.06 Å.", "Bader_charges_e": ["F -0.81"], "one_electron_levels_in_the_gap_eV": {"HSE06": ["2.22: empty, 64% on Ga, 28% on Se, 7% on F"], "r²SCAN+rVV10 with spin–orbit coupling": ["1.77 (×2): empty"]}, "charge_correction_eV": 0.72, "nearest_atoms": ["F 0.00 0.00 1.59", "Ga -0.30 -1.94 1.08", "Ga 1.53 1.23 1.08", "Ga -2.60 1.50 0.99", "Se 1.50 -3.00 2.34", "Se 3.35 0.20 2.34", "Ga -0.38 -1.95 -1.37", "Ga 1.50 1.30 -1.37", "Se 1.41 3.36 2.32", "Se -2.21 -2.90 2.32", "Se -2.30 3.47 2.33", "Se -4.15 0.26 2.33"]}, {"charge": 0, "method": "HSE06", "net_spin_μB": 1, "structure": "One F lies 0.50 Å inwards and 0.77 Å sideways from a site of Se, with 2 Ga at 1.98 Å. From it, that site's other neighbours are 1 Ga at 3.01 Å.", "largest_moments_μB": ["Ga 0.40", "Ga 0.10", "Se 0.05", "Se 0.05"], "Bader_charges_e": ["F -0.82"], "one_electron_levels_in_the_gap_eV": {"HSE06": ["1.34: up, filled, 63% on Ga, 30% on Se, 7% on F", "2.40: down, empty, 60% on Ga, 33% on Se, 7% on F"], "r²SCAN+rVV10 with spin–orbit coupling": ["1.20: filled", "1.98: empty"]}, "nearest_atoms": ["F 0.00 0.00 1.84", "Ga -0.55 -1.78 1.15", "Ga 1.27 1.37 1.15", "Ga -2.54 1.47 1.15", "Se 1.26 -2.89 2.36", "Se 3.13 0.36 2.36", "Se 1.15 3.53 2.35", "Se -2.47 -2.76 2.35", "Ga 1.19 1.44 -1.31", "Ga -0.65 -1.75 -1.31", "Ga 3.15 -1.82 1.21", "Se -4.44 0.42 2.36", "Se -2.58 3.64 2.36"], "next_states_found": [{"higher_by_eV": {"HSE06": 0.1}, "net_spin_μB": 1, "structure": "One F lies 0.64 Å inwards and 0.58 Å sideways from a site of Se, with 2 Ga at 1.99 Å. From it, that site's other neighbours are 1 Ga at 3.72 Å."}]}, {"charge": -1, "method": "HSE06", "net_spin_μB": 0, "structure": "One F lies 0.25 Å inwards and 0.93 Å sideways from a site of Se, with 2 Ga at 1.87 and 2.13 Å. From it, that site's other neighbours are 1 Ga at 3.03 Å. Of the host's atoms, these have drawn together: Ga–Ga from 3.78 to 2.59 Å.", "Bader_charges_e": ["F -0.81"], "one_electron_levels_in_the_gap_eV": {"HSE06": ["0.17: filled, 65% on Se, 35% on Ga", "0.89: filled, 58% on Ga, 38% on Se"], "r²SCAN+rVV10 with spin–orbit coupling": ["0.04 (×2): filled", "0.16 (×2): filled", "0.84 (×2): filled"]}, "charge_correction_eV": 0.73, "nearest_atoms": ["F 0.00 0.00 2.12", "Ga -1.57 0.46 1.20", "Ga 1.89 -0.44 1.24", "Ga 0.76 -2.77 1.16", "Se -1.58 2.57 2.39", "Se 2.21 2.24 2.33", "Se -3.34 -0.78 2.37", "Se -1.28 -3.90 2.29", "Ga 0.43 3.49 1.27", "Ga -1.44 0.26 -1.26", "Se 4.13 -0.92 2.39"], "next_states_found": [{"higher_by_eV": {"HSE06": 0.32}, "net_spin_μB": 0, "structure": "One F lies 0.16 Å inwards and 1.03 Å sideways from a site of Se, with 2 Ga at 1.97 Å. From it, that site's other neighbours are 1 Ga at 2.97 Å. Around a taken site of Se, Ga–Ga has closed from 3.78 to 3.29 Å and Ga–Ga has closed from 3.78 to 3.31 Å."}]}], "lowest_neutral_shapes_of_the_search": [{"method": "r²SCAN+rVV10, roughly, in the small cell", "above_the_lowest_eV": 0.0, "net_spin_μB": 1, "structure": "One F lies 0.47 Å inwards and 0.75 Å sideways from a site of Se, with 2 Ga at 1.98 Å. From it, that site's other neighbours are 1 Ga at 2.96 Å."}, {"method": "r²SCAN+rVV10, roughly, in the small cell", "above_the_lowest_eV": 0.13, "net_spin_μB": 1, "structure": "One F lies 0.62 Å inwards and 0.55 Å sideways from a site of Se, with 2 Ga at 1.98 Å. From it, that site's other neighbours are 1 Ga at 3.66 Å."}, {"method": "r²SCAN+rVV10, roughly, in the small cell", "above_the_lowest_eV": 1.19, "net_spin_μB": 1, "structure": "One Ga lies 0.87 Å beyond the sheet's outer plane of atoms, bridging two atoms, with 2 Se at 2.67 Å. One F lies 0.73 Å inwards and 0.55 Å sideways from a site of Se, with 2 Ga at 2.01 Å. A site of Ga is empty, and around it Ga–Se is 4.08 and 4.19 Å, against 4.19 Å in the perfect sheet and Se–Se is 3.79 Å, against 3.75 Å in the perfect sheet. Those two sites are 2.46 Å apart."}], "run_times": ["r²SCAN+rVV10 single point in our DFT code (48 atoms): 17 s on 4 vCPUs (AMD EPYC).", "r²SCAN+rVV10 rough relaxations of the search, up to eight in turn, in our DFT code, 15 runs (48 atoms): 89 to 6,101 s each on 4 vCPUs (AMD EPYC, Intel Xeon).", "relaxations with a learned potential, and not DFT (48 atoms): 9 s on one shared H100.", "relaxations with the learned potential PET-MAD, and not DFT (48 atoms): 121 s on 16 vCPUs (AMD EPYC).", "r²SCAN+rVV10 single point in our DFT code, 5 runs (144 atoms): 73 to 221 s each on 16 vCPUs (AMD EPYC, Intel Xeon).", "r²SCAN+rVV10 relaxation in our DFT code, 9 runs (144 atoms): 232 to 1,355 s each on 16 vCPUs (AMD EPYC, AMD EPYC 9755, Intel Xeon).", "HSE06 single point in our DFT code (144 atoms): 18 s on one H200.", "HSE06 relaxation in our DFT code, 9 runs (144 atoms): 16 to 34 s each on one H200.", "HSE06 search for a lower electronic state in our DFT code, 3 runs (144 atoms): 57 to 70 s each on one H200.", "r²SCAN+rVV10 search for a lower electronic state in our DFT code, in which at least one calculation stopped for want of memory, 2 runs (144 atoms): 214 to 277 s each on 16 vCPUs (AMD EPYC).", "r²SCAN+rVV10 search for a lower electronic state in our DFT code, 2 runs (144 atoms): 15 to 16 s each on one H200.", "screened hybrid single point in our DFT code (144 atoms): 58 s on one H200.", "screened hybrid single point with a search for a lower electronic state in our DFT code, 3 runs (144 atoms): 71 to 171 s each on one H200.", "rev-vdW-DF2 single point in our DFT code (144 atoms): 75 s on 16 vCPUs (AMD EPYC).", "rev-vdW-DF2 relaxation with a search for a lower electronic state in our DFT code, 3 runs (144 atoms): 269 to 369 s each on 16 vCPUs (AMD EPYC, Intel Xeon).", "r²SCAN+rVV10 spin–orbit single point in our DFT code (144 atoms): 21 s on one H200.", "r²SCAN+rVV10 spin–orbit single point with a search for a lower electronic state in our DFT code, 3 runs (144 atoms): 18 to 49 s each on one H200.", "HSE06 search for a lower electronic state in our DFT code, in which at least one calculation stopped for want of memory (144 atoms): 420 s on 16 vCPUs (AMD EPYC).", "HSE06 search for a lower electronic state in our DFT code (144 atoms): 64 s on one H100.", "r²SCAN+rVV10 search for a lower electronic state in our DFT code (144 atoms): 1,023 s on 16 vCPUs (Intel Xeon)."]}